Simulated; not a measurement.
{"formula": "AgAlO2", "space_group": "P6_3/mmc", "property": "core-level shift in X-ray photoemission", "of": {"line": "O 1s", "reference": "IrO₂, in space group 136"}, "method": {"name": "r²SCAN without spin–orbit coupling, with a core electron taken out of one atom in a supercell of 72 atoms, and the valence electrons relaxed (ΔSCF). Our own script subtracts the reference crystal's result", "program": "VASP 6.6.1, with our DFT code and pydefect 0.10.1 for a charged supercell's images", "known_error": "In our tests on 16 lines of oxides with a gap, 11 shifts were 0.4 to 1.5 eV above the measured ones, by 1.1 on average, and the others, which were Ti's and those of the narrow-gap Bi₂O₂Se, were up to 0.8 below them."}, "notes": ["The hole leaves the supercell charged. The screening part includes a correction of +0.39 eV for its periodic images, with the electrons' permittivity of 5.0 to 5.5 that our DFT code gives in r²SCAN.", "Counted from the valence band's top, as the known error's measurements of such crystals are too, a shift tells as much of that top as of the atom's charge. Counted from the Fermi level, as most spectra are, the line would lie higher by up to that top's real distance from the conduction band. The top is r²SCAN's, whose error differs between kinds of state, so a small shift between two crystals with unlike tops may be the functional's.", "A positive shift is a higher binding energy than the reference's. The initial-state part is from the level's depth in the ground state, and the screening part is positive where the hole is screened less well than in the reference. Satellites, vibrations and surfaces are left out.", "The level's depth is from the crystal's own cell, and the screening part from two runs of the supercell with the same settings, with the hole and without. There the hole's atom is a species of its own, and the others may have softer PAW files.", "The reference was calculated at its measured structure.", "The remaining notes are on the crystal's structure and ground state.", "r²SCAN puts Cu's and Ag's filled d levels too high, so such a compound's gap is typically 0.8 to 1.5 eV too narrow, and can close."], "structure": {"cell": {"a": 2.88, "c": 12.26}, "sites": [["Ag", "2c", "1/3", "2/3", 0.25], ["Al", "2a", 0, 0, 0], ["O", "4f", "1/3", "2/3", 0.0779]], "relaxed_in": "r²SCAN", "starting_structure": "a measured one from the Crystallography Open Database"}, "values": {"binding_energy_from_the_valence_band_top_eV": 529.26, "binding_energy_shift_eV": -0.74, "initial_state_part_eV": -2.51, "screening_part_eV": 1.77, "counted_from": "the valence band's top", "reference_counted_from": "the Fermi level"}, "ground_state": {"method": "r²SCAN", "program": "our DFT code", "energy_above_hull_meV_per_atom": 0, "magnetic_order": "none"}, "run_times": {"this_property": ["Our DFT code, r²SCAN DFPT permittivity and Born charges with their ground state (8 atoms, 300 k-points, 400-point k-mesh for the field's response in a reduced basis): 31 s on 16 vCPUs (AMD EPYC).", "pydefect, image-charge correction: 2 s on 4 vCPUs (AMD EPYC).", "Its runs, timed or not, include those on its reference."]}}